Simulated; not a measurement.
{"formula": "NaLi2InCl6", "space_group": "R3", "property": "refractive index and optical absorption", "method": {"name": "r²SCAN by independent particles, moved to HSE06's gap, without excitons, local fields, phonons or spin–orbit coupling", "program": "dft", "known_error": "In our tests on 54 crystals with direct gaps over 1.2 eV, it missed the refractive index measured below the gap by 3% on average, while Abbe numbers were about a quarter too high, and absorption near the edge was often only half the measured."}, "notes": ["The onsets rest on HSE06's gap, which is too narrow in such halides, and leave out excitons, which lower a real edge and so take back part of that error. In our tests on five, that gap lay from 1.5 eV under the measured edge of absorption to 0.3 above it.", "The remaining notes are on the crystal's structure and ground state.", "The gap of a halide in r²SCAN is typically 25 to 35% too narrow, by our tests."], "values": {"refractive_index_at_long_wavelengths": 1.73, "electronic_permittivity": 2.99, "refractive_index_at_589_nm": 1.75, "refractive_index_at_589_nm_by_polarisation": {"across c": 1.76, "along c": 1.75}, "birefringence_at_long_wavelengths": 0.004, "birefringence_at_589_nm": 0.004, "abbe_number": 39, "onset_of_direct_absorption_at_1_per_μm_eV": 5.15, "onset_above_band_gap_eV": 0.04, "onset_of_direct_absorption_at_10_per_μm_eV": 5.43, "direct_absorption_at_589_nm_per_μm": 0, "efficiency_of_an_ideal_solar_cell_0.5_μm_thick_by_direct_absorption_percent": 0.0}, "structure": {"cell": {"a": 6.516, "c": 18.01}, "sites": [["Na", "3a", 0, 0, 0], ["Li", "3a", 0, 0, 0.1976], ["Li", "3a", 0, 0, 0.7035], ["In", "3a", 0, 0, 0.5102], ["Cl", "9b", 0.003, 0.3429, 0.7713], ["Cl", "9b", 0.045, 0.6955, 0.2659]], "relaxed_in": "r²SCAN", "starting_structure": "a calculated one from the Alexandria database"}, "ground_state": {"method": "r²SCAN", "program": "dft", "energy_above_hull_meV_per_atom": 10, "magnetic_order": "none"}, "notes_on_the_results": {"notes": ["Every transition is moved up by 0.78 eV, which makes the least direct gap 5.15 eV, as in HSE06. The band gap in HSE06 is 5.12 eV, and without phonons nothing is absorbed between the two.", "The transition across r²SCAN's least direct gap, at Γ, is allowed: its Kane energy 2|p|²/m is 2.95 eV, as a mean over polarisations (2.4 across c and 4.1 along c). That is summed over the 3 transitions within about 0.03 eV of the lowest.", "Up to 12 eV, the mean ε₂, smoothed by 0.1 eV, has peaks of 1.3 at 5.9 eV, 3.7 at 7.9 eV and 5.1 at 9.3 eV."]}, "run_times": {"this_property": ["HSE06 single point with band energies (10 atoms, 25 k-points, bands at 4 k-points): 32 s on 16 vCPUs (Intel Xeon).", "r²SCAN single point with independent-particle optics (10 atoms, 98 k-points, 77 bands, k·p interpolation between the k-points): 20 s on 4 vCPUs (AMD EPYC).", "r²SCAN single point with independent-particle optics (10 atoms, 98 k-points, 1 k-point for the optics, 22 empty bands): 9 s on 4 vCPUs (AMD EPYC).", "Together these used 10 vCPU-minutes."]}}